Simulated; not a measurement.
{"formula": "Pt3Cu12Au", "space_group": "P4/mmm", "property": "Bader charges", "method": {"name": "r²SCAN, with Bader's analysis of the density", "program": "our DFT code", "known_error": "In our tests on over 100 crystals, our DFT code's and VASP's mean charges of an element differed by 0.01 e in the median, and by about 0.3 e at most, in perchlorates, where our DFT code's match a calculation with all the electrons."}, "notes": ["A Bader charge is not an oxidation state: in a salt it's usually smaller, and in an alloy it also counts how the atoms share the space.", "Our own script averages the atoms' charges, and gives any maximum of the density on a bond between two like atoms of a non-metal or metalloid to those atoms.", "Electrons between the atoms, as in an electride, count as an atom's unless the density has a maximum there.", "The values leave out spin–orbit coupling."], "structure": {"cell": {"a": 3.696, "c": 14.787}, "sites": [["Pt", "1a", 0, 0, 0], ["Pt", "2g", 0, 0, 0.2484], ["Cu", "1c", 0.5, 0.5, 0], ["Cu", "1d", 0.5, 0.5, 0.5], ["Cu", "2h", 0.5, 0.5, 0.2479], ["Cu", "4i", 0, 0.5, 0.124], ["Cu", "4i", 0, 0.5, 0.3718], ["Au", "1b", 0, 0, 0.5]], "relaxed_in": "r²SCAN", "starting_structure": "a calculated one from the Alexandria database"}, "values": {"mean_charges_e": {"Pt": -0.69, "Cu": 0.22, "Au": -0.57}, "mean_basin_volumes_Å3": {"Pt": 17.7, "Cu": 10.9, "Au": 17.9}}, "ground_state": {"method": "r²SCAN", "program": "our DFT code", "energy_above_hull_meV_per_atom": 0, "magnetic_order": "none"}, "run_times": {"this_property": ["Our DFT code, r²SCAN single point with Bader charges (16 atoms, 1,014 k-points): 47 s on 16 vCPUs (Intel Xeon)."]}}